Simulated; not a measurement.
{"step": "tmm* → CH2C(CH)CH2* + H*", "abbreviations": {"tmm": "trimethylenemethane, C4H6"}, "face": "Ru(10-15)", "about": "Part of a network of reactions for the thermal atomic layer deposition of Ru on itself. The slab was cut from the crystal at rev-vdW-DF2's lattice (a = 2.711, c = 4.276 Å), and is 7.2 Å thick, with its lowest 50% of atoms held. It has narrow (0001) terraces, between steps of both close-packed sorts. In rev-vdW-DF2's tests of this slab with Cl, CO and an adatom, a finer k-mesh than the energies' moved an energy of adsorption by up to 0.01 eV (0.6%), a wider cell (where the site was the same) by 0.01 eV (0.6%), and more held layers by 0.13 eV (7.0%), where the percentages are of those energies' mean size.", "method": "Plane-wave PAW DFT in our DFT code. rev-vdW-DF2 made the structures and vibrations, from starts that learned potentials proposed, and r²SCAN+rVV10, optB88-vdW and RPBE are single points on those structures. optB88-vdW is close kin to rev-vdW-DF2, so their agreement shows little, and RPBE has no dispersion, so it binds large fragments too weakly. A star marks what is adsorbed. Each fragment is alone in its cell on a clean face, where a film that grows is crowded and rough. Energies are electronic, with no zero-point energy unless they say so. The slab is Ru80, with its lowest 40 atoms held, in a cell of 1.35 nm² by 22.5 Å, with a dipole correction. Its k-mesh is 2×2 shifted for structures and 3×3 for energies, which are extrapolated from a Gaussian smearing of 0.2 eV. Each energy had a search for lower electronic states. rev-vdW-DF2's also tested for a magnet, and the other methods have spin only where it found one. Wavenumbers are with the slab held still, so by the reduced mass the stretch of a bond to one of its atoms is too low, by up to about half where that atom is much the lighter. Reactants and products are each at their lowest found, and apart, from runs that aren't among those timed here. Atoms count as bonded within 1.22 times the sum of their covalent radii plus 0.1 Å, and hollows of different stacking aren't told apart.", "search": "The learned potential PET-MAD began 18 scans and 40 guesses with the bonds half made, and refined the lowest, which it also tried at 24 other places. Another learned potential climbed from 32 copies of the lowest tops. DFT tried 4 of the lowest paths, and a lower one may exist. Moves between sites and conformers are taken to be faster than the step. One calculator jumped between all these structures, which is the likely cause of any warning on its trajectory's energy.", "known_errors": ["Against 15 barriers of small molecules on Ru, Rh, Ir and NiAl, derived from measurements (three are those of functionals that match molecular beams, one of them RPBE), the mean absolute error was 0.41 eV (46% of the mean size) in rev-vdW-DF2, 0.50 (55%) in r²SCAN+rVV10, 0.35 (39%) in optB88-vdW and 0.16 (18%) in RPBE. On average rev-vdW-DF2 put the 7 from the gas 0.56 eV (77%) too low, the 5 splittings on the surface 0.29 eV (31%) too low and the 3 recombinations 0.28 eV (22%) too high. In rev-vdW-DF2, 29 differences between them of over 0.2 eV (0.87 on average) were 58% off, and 86% had the right sign. So rev-vdW-DF2 missed our pass mark (0.2 eV and 25%, with differences under 50% off and 85% right in sign). RPBE met it. Trends between faces are barely tested. No measured case had a halogen, a precursor or a large ligand, or was on Mo or a silicide.", "A random 162 steps were searched again on PET-MAD alone, about three times as hard and from another seed. In rev-vdW-DF2 its top was over 0.1 eV lower (about 14% of a typical barrier) in 24, and that much higher in 11. Only 10 of the lower ones were converged saddles that lead to the products, and those were at most 0.5 eV lower.", "As a test of the program alone, VASP made r²SCAN+rVV10 single points on the same structures for 1099 steps of smaller fragments without spin. Its barriers differed from our DFT code's by a mean 0.004 eV (0.6% of their mean size), and by at most 0.03."], "outcome": "The top is a saddle that was converged on DFT's forces, with a negative curvature along its mode. DFT relaxations from its two sides gave the structures before and after it. Those could stop at 0.05 eV/Å, so either may be a shelf and no true minimum.", "top_above_the_reactants_eV": {"rev-vdW-DF2": 0.62, "r²SCAN+rVV10": 0.61, "optB88-vdW": 0.71, "RPBE": 0.84, "range": "0.23 eV, 33% of their mean size (0.10 eV without RPBE)"}, "reaction_energy_eV": {"rev-vdW-DF2": -0.32, "r²SCAN+rVV10": -0.43, "optB88-vdW": -0.13, "RPBE": -0.06, "range": "0.37 eV, 157% of their mean size (0.30 eV without RPBE)", "signs": "agree"}, "rates": {"about": "By transition-state theory, at kT/h over the highest in free energy of the top and the two sides, with no tunnelling, diffusion or count of equivalent paths. Where two fragments meet, a constant is per site, and is to be multiplied by both coverages. The adsorbate's atoms vibrate harmonically on a rigid slab, with imaginary modes and those under 50 cm⁻¹ raised to that, which understates the entropy of what is loosely bound.", "°C": [200, 300, 400], "forward": {"rev-vdW-DF2_zero_point_change_to_the_top_eV": -0.19, "rev-vdW-DF2_prefactor_over_the_top_at_300_°C_per_s": "8.1e+12", "log10_rate_constant_per_s": {"rev-vdW-DF2": [8.3, 9.2, 9.8], "r²SCAN+rVV10": [8.4, 9.3, 9.9], "optB88-vdW": [7.3, 8.4, 9.1], "RPBE": [6.0, 7.2, 8.1], "range": [2.4, 2.1, 1.8], "range_without_RPBE": [1.1, 0.9, 0.8]}}, "backward": {"rev-vdW-DF2_zero_point_change_to_the_top_eV": 0.04, "rev-vdW-DF2_prefactor_over_the_top_at_300_°C_per_s": "1.4e+13", "log10_rate_constant_per_s": {"rev-vdW-DF2": [2.8, 4.6, 5.9], "r²SCAN+rVV10": [1.7, 3.7, 5.1], "optB88-vdW": [3.8, 5.4, 6.6], "RPBE": [3.1, 4.9, 6.1], "range": [2.1, 1.7, 1.5], "range_without_RPBE": [2.1, 1.7, 1.5]}}}, "in_rev-vdW-DF2": {"apart": {"tmm*": "C to 1 Ru (×3)", "CH2C(CH)CH2*": "C to 3 Ru; H to 1 Ru; C to 2 Ru; C to 1 Ru (×2)", "H*": "H to 2 Ru"}, "along_the_path": {"before": {"eV_against_the_top_on_the_structures_mesh": -0.41, "parting_C8–H10_Å": 1.15, "bonded": "C to 1 Ru (×3); C to 2 Ru; H to 1 Ru"}, "top": {"eV_against_the_top_on_the_structures_mesh": 0.0, "parting_C8–H10_Å": 1.66, "bonded": "C to 1 Ru (×3); C to 2 Ru; H to 1 Ru"}, "after": {"eV_against_the_top_on_the_structures_mesh": -0.55, "parting_C8–H10_Å": 2.84, "bonded": "C to 1 Ru (×3); C to 2 Ru; H to 3 Ru"}}, "at_the_top": {"bonds_to_the_slab_Å": {"C1–Ru(s)": [2.14], "C4–Ru(s)": [2.44], "C5–Ru(s)": [2.15], "C8–Ru(s)": [2.12, 2.14], "H10–Ru(s)": [1.66]}, "own_bonds_Å": {"C1–C4": 1.46, "C4–C5": 1.44, "C4–C8": 1.48}, "bader_charge_e": -0.62, "bader_charges_e": {"C1": -0.19, "C4": -0.05, "C5": -0.17, "C8": -0.3}, "work_function_eV": {"clean": 4.87, "with_it": 4.55}, "d_band_centre_of_the_bonded_atoms_when_clean_eV": -1.43, "largest_move_of_a_slab_atom_Å": 0.14, "wavenumbers_cm-1": "814i 89 158 236 337 366 382 402 459 554 581 609 669 827 842 850 921 976 995 1147 1250 1282 1386 1407 1817 2748 2921 2984 3018 3061", "structure_Å": "C1 0.00 0.00 1.46; H2 0.67 -0.10 2.33; H3 -0.77 -0.78 1.42; C4 -0.49 1.36 1.27; C5 0.23 2.48 1.82; H6 -0.34 3.40 2.01; H7 1.00 2.26 2.57; C8 -1.75 1.68 0.56; H9 -2.24 2.52 1.11; H10 -2.81 0.48 1.00; Ru(s) 1.42 -0.24 -0.11; Ru(s) 1.20 2.47 -0.09; Ru(s) -1.14 2.19 -1.43; Ru(s) -3.14 0.60 -0.63"}}, "run_times": ["a search for a fragment's poses with the learned potential PET-MAD (90 atoms): 838 s on 16 vCPUs (Intel Xeon).", "a search for a step's saddles with the learned potential PET-MAD (90 atoms): 647 s on 16 vCPUs (Intel Xeon).", "rev-vdW-DF2 search for a saddle and its ends in our DFT code, with the learned potential PET-MAD choosing the steps, 2 runs (90 atoms): 851 to 1,124 s each on 16 vCPUs (AMD EPYC, Intel Xeon).", "rev-vdW-DF2 relaxation of a slab in our DFT code (80 atoms): 45 s on 16 vCPUs (AMD EPYC).", "rev-vdW-DF2 single point on a slab in our DFT code, with a search for lower electronic states, 3 runs (80 to 90 atoms): 29 to 824 s each on 16 vCPUs (AMD EPYC, Intel Xeon).", "r²SCAN+rVV10 single point on a slab in our DFT code, with a search for lower electronic states, 2 runs (80 to 90 atoms): 156 to 298 s each on 16 vCPUs (AMD EPYC, Intel Xeon).", "optB88-vdW single point on a slab in our DFT code, with a search for lower electronic states, 2 runs (80 to 90 atoms): 54 to 205 s each on 16 vCPUs (AMD EPYC, Intel Xeon).", "RPBE single point on a slab in our DFT code, with a search for lower electronic states, 2 runs (80 to 90 atoms): 37 to 114 s each on 16 vCPUs (AMD EPYC, Intel Xeon).", "searches for saddles and their ends with a learned potential, and not DFT (90 atoms): 13 s on one shared H100.", "rev-vdW-DF2 force constants of an adsorbate by finite differences in our DFT code, 2 runs (90 atoms): 607 to 1,489 s each on 16 vCPUs (AMD EPYC, Intel Xeon)."]}